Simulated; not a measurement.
{"formula": "Cu2AlBSe4", "space_group": "I-4", "property": "point defect", "of": {"defect": "Cu vacancy", "site": ["Cu", "2c", 0, 0.5, 0.25]}, "method": {"name": "r²SCAN supercell at one k-point, searched from several starting structures in PBEsol, corrected for its size, and set against HSE06's band edges", "program": "VASP 6.6.1, with our DFT code for the band edges and the permittivity, and pydefect 0.10.1 for the correction"}, "notes": ["Charges from +1 to −1 were calculated, in a supercell of 48 atoms whose images lie 10.0 Å apart. There, at one mean-value k-point, away from Γ, VASP relaxed seven defect structures with PBEsol, and then, with r²SCAN, the best at each charge that the defect held. A relaxation stops, often at its first step in the second functional, once it is predicted to gain under 4 meV more in the first or 8 meV in the second, and that gain is counted. One that runs out of steps may have up to 50 meV left. The size correction (after Kumagai and Oba) uses a static permittivity of 9.5. Of two sites it is on the one that is lowest at a charge of −1, by 0.04 eV in PBEsol. Its other charges were started only there, and on another site its levels may differ.", "The remaining notes are on the crystal's structure and ground state.", "r²SCAN puts Cu's and Ag's filled d levels too high, so such a compound's gap is typically 0.6 to 1.1 eV too narrow, and can close."], "caution": "Some of these results are doubtful; see the notes after them.", "structure": {"cell": {"a": 5.424, "c": 10.442}, "sites": [["Cu", "2a", 0, 0, 0], ["Cu", "2c", 0, 0.5, 0.25], ["Al", "2b", 0, 0, 0.5], ["B", "2d", 0, 0.5, 0.75], ["Se", "8g", 0.222, 0.2754, 0.8645]], "relaxed_in": "r²SCAN", "starting_structure": "a calculated one from the Open Quantum Materials Database"}, "values": {"host_band_gap_eV": 2.64, "stable_charges": [0, -1], "transition_levels": [{"charges": "0/-1", "above_valence_band_eV": 0.1, "below_conduction_band_eV": 2.54, "kind": "shallow acceptor"}], "formation_energy_with_fermi_level_at_valence_band_top_eV": {"0": 0.52, "-1": 0.62}, "formation_energy_with_fermi_level_in_mid_gap_eV": -0.7, "growth_for_these_energies": {"favours_the_defect": "most", "chemical_potentials_from_elements_at_0_K_eV": {"Cu": -0.33}, "in_equilibrium_with": ["the phases into which the crystal would decompose, in its place", "solid BSe from our own calculations", "solid Cu₃BSe₄ from Alexandria", "solid BSe₂ from the Materials Project"]}, "opposite_growth": {"chemical_potentials_from_elements_at_0_K_eV": {"Cu": -0.13}, "in_equilibrium_with": ["the phases into which the crystal would decompose, in its place", "solid BSe from our own calculations", "solid Cu₃BSe₄ from Alexandria", "solid B₇Se₃ from our own calculations"], "adds_to_formation_energy_eV": 0.2}}, "ground_state": {"method": "r²SCAN", "program": "our DFT code", "energy_above_hull_meV_per_atom": 35, "magnetic_order": "none"}, "notes_on_the_results": {"notes": ["Aligned by the mean electrostatic potential, HSE06's valence-band top lies 0.63 eV below r²SCAN's, and its conduction-band bottom 0.16 eV above r²SCAN's, whose gap is 1.84 eV with the supercell's settings. Unless it is said below, a deep level stays put while those edges move, so its depth changes by that edge's shift.", "The level (0/−1) is shallow: no deeper state of its hole was found by a search that began in PBEsol, and a hydrogen-like model with a calculated band mass of 0.65 free-electron masses binds it by roughly 0.099 eV.", "At a charge of −1, its 4 nearest Se (at first 2.44 Å away) move about 0.05 Å inwards.", "These energies put the crystal 35 meV per atom above its competing phases of other formulas, so it is taken as level with them, which narrows the chemical potentials' range or fixes them.", "With the Fermi level less than 2.02 eV below the conduction-band bottom its energy is below zero, so it would form until it had pushed the Fermi level back.", "HSE06 often makes so wide a gap too narrow, by a few tenths of an eV or, in the widest, by over 2 eV, so levels may lie further from one edge or both than is given, and one just inside the true gap may be missed. The edges' error also passes into the formation energies of charged states, and of those with a shallow or localised carrier."], "on_the_method": {"known_error": "This sort of defect wasn't checked systematically, but donors' levels deeper than 0.1 eV were 0.4 eV from measured ones on average, and anion vacancies' 0.6 eV; formation energies were 0.5 eV off for Schottky and Frenkel pairs, nearly all in halides, and a like calculation of neutral oxygen vacancies was 0.8 eV off."}}, "run_times": {"this_property": ["Our DFT code, r²SCAN single point (8 atoms, 75 k-points): 7 s on 4 vCPUs (AMD EPYC).", "Our DFT code, HSE06 single point with band energies (8 atoms, 75 k-points, bands at 3 k-points): 53 s on 16 vCPUs (AMD EPYC).", "Our DFT code, r²SCAN single point with band energies (8 atoms, 128 k-points, bands at 4 k-points): 8 s on 4 vCPUs (AMD EPYC).", "Our DFT code, r²SCAN DFPT Γ-point phonons, permittivity and Born charges with their ground state (8 atoms, 5×5×5 k-mesh, further k-points of its own for the field's response): 35 s on 16 vCPUs (AMD EPYC).", "pydefect, finite-size charge corrections, 6 runs: 2 to 3 s each on 4 vCPUs (AMD EPYC), summing to 13 s.", "Its runs, timed or not, include those on the perfect crystal, and any on an element, but not those behind its hull of competing phases."]}}